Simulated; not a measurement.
{"formula": "Zr2TiSe6", "space_group": "C2/m", "property": "relaxed structure and formation energy", "method": {"name": "r²SCAN+rVV10", "program": "dft", "known_error": "On layered crystals in our tests, it missed measured formation enthalpies by 0.08 eV per atom and volumes by 1.9% on average. Its competing phases and elements may have used any of our builds. Put on one zero, their energies agreed within 0.13 meV per atom in nine of ten, but about one magnetic run in fifty ended in another state."}, "notes": ["A learned potential took the relaxation's first steps, and DFT finished it. No distortion of lower symmetry was looked for, except any that an order of spins or orbitals brings, so the crystal may be unstable against one.", "The hull is built from a list of measured and predicted phases of these elements, in the same method. Most of those were relaxed by a learned potential and then loosely by DFT, which in a few left the potential's cell as it was.", "In our tests the cohesive energies of 22 transition metals missed by 0.4 eV per atom on average, and a compound carries its elements' errors in proportion.", "A label such as Se1 counts that element's sites, in the structure's order.", "The formation energy is relative to ω-Zr (lower in r²SCAN+rVV10 than its usual form), ω-Ti (lower in r²SCAN+rVV10 than its usual form) and trigonal Se.", "Our list of phases has no other structure of this formula, so none was compared."], "caution": "Some of these results are doubtful; see the notes after them.", "structure": {"cell": {"a": 13.891, "b": 3.715, "c": 8.901, "beta": 106.15}, "sites": [["Zr", "4i", 0.3341, 0, 0.6718], ["Ti", "2a", 0, 0, 0], ["Se", "4i", 0.0231, 0, 0.2966], ["Se", "4i", 0.3091, 0, 0.3594], ["Se", "4i", 0.3673, 0, 0.9812]], "relaxed_in": "r²SCAN+rVV10", "before_relaxation": {"source": "a calculated one from the Alexandria database", "space_group": "C2/m", "cell": {"a": 14.668, "b": 3.723, "c": 9.263, "beta": 109.9}, "sites": [["Zr", "4i", 0.3338, 0, 0.6725], ["Ti", "2a", 0, 0, 0], ["Se", "4i", 0.0271, 0, 0.2905], ["Se", "4i", 0.3059, 0, 0.3657], ["Se", "4i", 0.3716, 0, 0.9765]]}}, "values": {"formation_energy_eV_per_atom": -1.465, "energy_above_hull_meV_per_atom": 16, "cohesive_energy_eV_per_atom": 5.14, "band_gap_eV": 0.24, "gap_is_direct": false, "least_direct_gap_eV": 0.31, "density_g_per_cm3": 5.3, "volume_Å3_per_atom": 24.51, "magnetic_order": "none", "dimensions_of_bonding": 2, "is_polar": false, "nearest_neighbours_Å": {"Ti–Se": 2.57, "Zr–Se": 2.66}, "neighbours": {"Zr": "6 Se at 2.66 to 2.70 Å [ZrSe₆ octahedron]", "Ti": "6 Se (2 at 2.57 and 4 at 2.59 Å) [TiSe₆ octahedron]", "Se1": "1 Ti at 2.57 Å and 2 Zr at 2.67 Å", "Se2": "3 Zr (2 at 2.68 and 1 at 2.70 Å)", "Se3": "2 Ti at 2.59 Å and 1 Zr at 2.66 Å"}, "shortest_distances_of_other_pairs_Å": {"Zr–Ti": 3.68, "Zr–Zr": 3.72, "Ti–Ti": 3.72}, "lowest_mixture_of_other_formulas": [{"formula": "ZrSe2", "space_group": "P-3m1", "share_of_atoms": 0.667, "formation_energy_eV_per_atom": -1.57, "structure_is_from": "the Materials Project"}, {"formula": "TiSe2", "space_group": "P-3m1", "share_of_atoms": 0.333, "formation_energy_eV_per_atom": -1.304, "structure_is_from": "the Materials Project"}], "energy_above_that_mixture_meV_per_atom": 16}, "notes_on_the_results": {"notes": ["With a gap as narrow as this crystal's, r²SCAN+rVV10 can put the wrong valley lowest, as it does in Ge.", "Through its 6 Se, Zr shares edges with 4 Zr and 2 Ti. Through its 6 Se, Ti shares edges with 4 Zr and 2 Ti.", "The strongest bonds, judged by their lengths, form layers, and the shortest contact between those is Se–Se at 3.67 Å.", "No moments survive from a start with parallel spins.", "The band gap is indirect, from Γ to the zone-boundary point k = (0, 0, 0.5). The least direct gap lies at Γ. Here k is in the reciprocal axes of the conventional cell.", "In r²SCAN+rVV10, a gap as narrow as this crystal's is often half the real one, or less."]}, "run_times": {"relaxation_and_ground_state": ["The learned potential PET-MAD, first guess at the structure, which DFT may not use (9 atoms): 17 s on 4 vCPUs (AMD EPYC).", "r²SCAN+rVV10 single point, 4 runs (9 atoms): from 9 s (60 k-points, light settings) to 41 s (36 k-points, spin-polarised) on 4 vCPUs (AMD EPYC), summing to 81 s.", "r²SCAN+rVV10 relaxation, 2 runs (9 atoms): 11 s (200 k-points, 2 steps) and 12 s (96 k-points, 7 steps) on 16 vCPUs (AMD EPYC).", "r²SCAN+rVV10 single point with band energies (9 atoms, 120 k-points, bands at 139 k-points): 10 s on 16 vCPUs (AMD EPYC).", "r²SCAN+rVV10 single point with band energies (9 atoms, 120 k-points, bands at 27 k-points): 13 s on 4 vCPUs (AMD EPYC).", "Together these used 16 vCPU-minutes."]}}